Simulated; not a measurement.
{"material": "TiAl₃ on 4H-SiC(000-1)", "family": "contacts to silicon carbide", "design": {"semiconductor": "4H-SiC", "face": "(000-1)", "contact": "TiAl3"}, "name": "TiAl₃ on 4H-SiC(000-1)", "semiconductor": "4H-SiC", "semiconductor_face": "(000-1)", "contact": "TiAl3", "contact_structure": "D0₂₂", "contact_space_group": "I4/mmm", "spin": "none, so any magnetic order is left out", "terminating_element": null, "segregated_element": null, "method": "Periodic cells of alternating semiconductor and contact, each with two interfaces and its own orientation of the contact, which takes the strain. The learned potential PET-MAD chose each cell's endings and arrangement. Our DFT code then relaxed all but the semiconductor's middle in r²SCAN (PAW, 480 eV). A barrier joins r²SCAN's Fermi level to the bulk's HSE06 band edges through the electrostatic potential in that middle, with spin–orbit coupling in the valence edge. It is the named face's, and the interface energy is the mean of that face's and the opposite one's. The interface energy is against the bulk semiconductor and the strained contact, whose strain energy is the learned potential's, at the chemical potentials given, which are in the middle of any range that is left free, and against the pure element for any added atoms. That with no reservoir has each cell at the potentials that favour it least, of those that the two crystals allow. A relaxation has settled once its forces are under 0.12 eV/Å and the next step promises under 0.03 eV, or once they are under 0.35 eV/Å and two steps have gained under 0.03 eV.", "check_against_measurements": {"summary": "This method failed its comparison with measurements on such contacts. Against 8 published barriers of cleanly laid or reacted contacts on bare 6H-SiC, it was 0.39 eV off (root mean square), and 0.18 eV too high on average. Seven more, on oxygen-covered 3C-SiC, were 0.71 eV too low. Over all 15, the difference between two contacts was 0.51 eV off, which is worse than the 0.41 eV of predicting none, and had the right sign in only 12 of 23 pairs that differ by 0.2 eV or more. Most compounds, and interface energies, are unchecked. The calculated gaps are 0.11 to 0.14 eV under the measured ones in Hara's thesis (Kyoto University). So these values are this method's, and aren't known to be a real contact's.", "properties": {}}, "notes": ["with one cell, the barrier is that of the arrangement found, and another search could give a different one", "on this polar face the barrier is rough, as the potential's slope in the semiconductor's middle is followed in a straight line to the face", "every interface is clean and at 0 K; the search lets the outer 3 to 4 Å of each crystal mix, which for a reactive metal can take up most or all of the contact, as that may be only 11 Å thick", "the search is short and can miss the lowest arrangement, and the barriers have no image lowering or band bending", "the k-mesh is shifted to leave out the zone's centre, so states at a band's very edge aren't sampled; a negative barrier means that the Fermi level lies in the band, and its size is rough", "VASP supplied the band edges' small steps from the k-mesh to the true extrema, and the spin–orbit shift", "the search could add or remove outer atoms, so the element that meets the contact needn't be the one that usually ends this face"], "electron_barrier_eV": 2.32, "hole_barrier_eV": 0.82, "hse06_band_gap_eV": 3.14, "interface_energy_J_per_m2": 1.57, "interface_energy_with_no_reservoir_J_per_m2": 1.85, "values_are": "means over the cells", "cells_without_a_result": 0, "barrier_standard_error_eV": 0.27, "barrier_standard_error_is": "from the 0.27 eV by which such a contact's cells usually scatter", "chemical_potentials_against_the_elements_eV": {"Si": -0.36, "C": -0.36, "Ti": -0.87, "Al": -0.29}, "cells": [{"contact_face": "(001)", "contact_strains_percent": [2.4, -1.5], "area_angstrom2": 73.7, "formula": "C81Al54Si81Ti15", "electron_barrier_eV": 2.32, "hole_barrier_eV": 0.82, "interface_energy_J_per_m2": 1.57, "rough_electron_barrier_at_the_opposite_face_eV": 1.66, "k_mesh": [6, 2, 1], "largest_force_eV_per_angstrom": 0.115, "relaxation_settled": true, "thickest_mixed_layer_angstrom": 0.0, "contact_atoms": 69, "contact_atoms_over_3.6_angstrom_from_the_semiconductors": 50, "structure_from_the_learned_potential": {"lattice_angstrom": [[4.614, 2.664, 0.0], [-9.227, 10.655, 0.0], [0.425, 2.549, 37.918]], "species": ["Ti", "Ti", "Ti", "Al", "Ti", "Al", "Al", "Al", "Ti", "Al", "Al", "Al", "Al", "Al", "Al", "Al", "Al", "Al", "Al", "Al", "Si", "Si", "Si", "Si", "Si", "Si", "Si", "Si", "Si", "C", "C", "C", "C", "C", "C", "C", "C", "C", "Si", "Si", "Si", "Si", "Si", "Si", "Si", "Si", "Si", "C", "C", "C", "C", "C", "C", "C", "C", "C", "Si", "Si", "Si", "Si", "Si", "Si", "Si", "Si", "Si", "C", "C", "C", "C", "C", "C", "C", "C", "C", "Si", "Si", "Si", "Si", "Si", "Si", "Si", "Si", "Si", "C", "C", "C", "C", "C", "C", "C", "C", "C", "Si", "Si", "Si", "Si", "Si", "Si", "Si", "Si", "Si", "C", "C", "C", "C", "C", "C", "C", "C", "C", "Si", "Si", "Si", "Si", "Si", "Si", "Si", "Si", "Si", "C", "C", "C", "C", "C", "C", "C", "C", "C", "Si", "Si", "Si", "Si", "Si", "Si", "Si", "Si", "Si", "C", "C", "C", "C", "C", "C", "C", "C", "C", "Si", "Si", "Si", "Si", "Si", "Si", "Si", "Si", "Si", "C", "C", "C", "C", "C", "C", "C", "C", "C", "Si", "Si", "Si", "Si", "Si", "Si", "Si", "Si", "Si", "C", "C", "C", "C", "C", "C", "C", "C", "C", "Al", "Al", "Al", "Al", "Al", "Al", "Al", "Al", "Al", "Ti", "Ti", "Ti", "Al", "Al", "Al", "Al", "Al", "Ti", "Ti", "Al", "Al", "Al", "Al", "Al", "Al", "Al", "Al", "Al", "Al", "Ti", "Ti", "Ti", "Ti", "Ti", "Al", "Al", "Al", "Al", "Al", "Al", "Al", "Al", "Al", "Al", "Al", "Al", "Al", "Al", "Al"], "cartesian_positions_angstrom": [[-7.821, 11.118, -14.92], [-5.054, 6.335, -14.924], [-1.369, 5.277, -14.906], [-2.749, 7.666, -14.944], [2.335, 4.191, -14.901], [-5.515, 12.45, -14.94], [0.021, 2.868, -14.925], [0.942, 6.599, -14.932], [-4.135, 10.054, -14.907], [-6.444, 8.722, -14.931], [-5.998, 10.615, -12.925], [-4.58, 8.163, -12.924], [1.827, 2.388, -12.909], [-3.176, 5.738, -12.908], [0.434, 4.826, -12.892], [-1.768, 3.314, -12.888], [-0.947, 7.219, -12.874], [-0.389, 0.915, -12.87], [-2.301, 9.559, -12.872], [-3.653, 11.895, -12.865], [-1.53, 7.988, -10.421], [-9.228, 10.668, -10.422], [-3.048, 10.673, -10.419], [-3.084, 5.336, -10.409], [1.54, 2.657, -10.407], [-1.535, 2.697, -10.406], [-4.618, 8.004, -10.408], [-6.146, 10.648, -10.407], [0.027, 5.317, -10.405], [3.069, 3.57, -9.78], [-1.529, 6.204, -9.781], [-4.612, 11.55, -9.778], [-3.07, 8.881, -9.778], [-7.685, 11.535, -9.774], [-4.62, 6.227, -9.774], [-3.08, 3.569, -9.752], [0.011, 3.542, -9.752], [-6.146, 8.884, -9.752], [3.074, 3.559, -7.879], [-1.535, 6.215, -7.88], [-3.073, 8.884, -7.879], [-4.611, 11.547, -7.879], [-7.692, 11.541, -7.876], [-4.619, 6.218, -7.876], [-3.077, 3.558, -7.868], [0.002, 3.552, -7.868], [-6.154, 8.881, -7.868], [-6.153, 12.434, -7.261], [-3.076, 7.105, -7.262], [-4.612, 9.77, -7.257], [0.0, 1.775, -7.251], [1.538, 4.444, -7.25], [-0.004, 7.108, -7.251], [-1.536, 4.442, -7.25], [-6.152, 7.106, -7.249], [-7.691, 9.769, -7.249], [0.0, 1.776, -5.354], [-7.69, 9.77, -5.353], [-6.15, 12.432, -5.358], [-6.15, 7.105, -5.353], [-4.612, 9.768, -5.356], [0.0, 7.106, -5.354], [-3.075, 7.105, -5.358], [1.54, 4.442, -5.353], [-1.536, 4.442, -5.353], [1.539, 0.89, -4.723], [-6.152, 8.881, -4.723], [-4.614, 11.543, -4.724], [-4.612, 6.217, -4.723], [-3.075, 8.88, -4.724], [-3.075, 3.553, -4.722], [-1.538, 6.218, -4.723], [3.076, 3.552, -4.722], [0.002, 3.552, -4.723], [1.538, 0.888, -2.832], [-6.152, 8.879, -2.832], [-4.614, 11.543, -2.832], [-4.614, 6.215, -2.832], [-3.076, 8.879, -2.832], [-3.076, 3.552, -2.832], [-1.538, 6.215, -2.832], [3.076, 3.552, -2.832], [0.0, 3.552, -2.832], [-6.152, 10.655, -2.209], [-4.614, 7.991, -2.209], [-3.076, 10.655, -2.209], [-3.076, 5.327, -2.209], [-1.538, 7.991, -2.209], [-1.538, 2.664, -2.209], [0.0, 5.327, -2.209], [0.0, 0.0, -2.209], [1.538, 2.664, -2.209], [-6.152, 10.655, -0.315], [-4.614, 7.991, -0.315], [-3.076, 10.655, -0.315], [-3.076, 5.327, -0.315], [-1.538, 7.991, -0.315], [-1.538, 2.664, -0.315], [0.0, 5.327, -0.315], [0.0, 0.0, -0.315], [1.538, 2.664, -0.315], [1.538, 0.888, 0.315], [-6.152, 8.879, 0.315], [-4.614, 11.543, 0.315], [-4.614, 6.215, 0.315], [-3.076, 8.879, 0.315], [-3.076, 3.552, 0.315], [-1.538, 6.215, 0.315], [3.076, 3.552, 0.315], [0.0, 3.552, 0.315], [1.538, 0.888, 2.203], [-6.152, 8.879, 2.203], [-4.614, 11.543, 2.203], [-4.614, 6.215, 2.203], [-3.076, 8.879, 2.203], [-3.076, 3.552, 2.203], [-1.538, 6.215, 2.203], [3.076, 3.552, 2.203], [0.0, 3.552, 2.203], [0.0, 1.776, 2.826], [-7.69, 9.767, 2.826], [-6.152, 12.431, 2.826], [-6.152, 7.103, 2.826], [-4.614, 9.767, 2.826], [0.0, 7.103, 2.826], [-3.076, 7.103, 2.826], [1.538, 4.44, 2.826], [-1.538, 4.44, 2.826], [-0.003, 1.775, 4.728], [-7.69, 9.769, 4.724], [-6.152, 12.432, 4.727], [-6.15, 7.104, 4.723], [-4.612, 9.767, 4.723], [0.002, 7.101, 4.728], [-3.074, 7.102, 4.724], [1.535, 4.438, 4.731], [-1.539, 4.437, 4.728], [1.536, 0.89, 5.352], [-6.151, 8.88, 5.346], [-4.613, 11.543, 5.349], [-4.613, 6.215, 5.35], [-3.073, 8.877, 5.347], [-3.075, 3.549, 5.362], [-1.537, 6.213, 5.353], [3.073, 3.552, 5.362], [-0.004, 3.548, 5.36], [-6.152, 8.881, 7.24], [-3.072, 8.874, 7.242], [-4.613, 11.537, 7.245], [-4.614, 6.216, 7.247], [1.534, 0.889, 7.249], [-1.536, 6.209, 7.251], [-0.007, 3.545, 7.262], [-3.077, 3.546, 7.266], [3.074, 3.549, 7.265], [-3.071, 10.647, 7.849], [-6.156, 10.657, 7.853], [-4.615, 7.997, 7.854], [-1.533, 7.984, 7.857], [-3.079, 5.329, 7.867], [-9.225, 10.645, 7.867], [-0.002, 5.318, 7.874], [1.533, 2.663, 7.874], [-1.542, 2.658, 7.9], [-3.061, 10.635, 9.757], [-6.158, 10.661, 9.764], [-4.618, 8.013, 9.764], [-1.527, 7.983, 9.767], [-3.084, 5.351, 9.778], [-9.211, 10.63, 9.778], [1.532, 2.659, 9.787], [-0.005, 5.319, 9.789], [-1.54, 2.656, 9.833], [-6.168, 8.892, 10.355], [-3.059, 8.862, 10.358], [-4.604, 11.503, 10.361], [-4.625, 6.248, 10.367], [-1.536, 6.209, 10.376], [1.536, 0.888, 10.375], [1.516, 6.231, 10.385], [3.093, 3.521, 10.39], [0.001, 3.548, 10.415], [3.165, 3.129, 12.336], [-3.16, 3.899, 12.334], [-4.392, 11.164, 12.335], [-4.885, 6.559, 12.338], [-6.319, 9.152, 12.353], [-2.953, 8.571, 12.356], [1.386, 0.999, 12.393], [-1.428, 6.089, 12.398], [0.002, 3.554, 12.437], [-4.634, 8.872, 14.387], [-8.327, 9.969, 14.41], [-0.94, 7.774, 14.422], [-2.328, 10.2, 14.431], [-3.242, 6.456, 14.455], [-6.029, 11.287, 14.451], [-0.574, 1.676, 14.504], [0.545, 5.426, 14.512], [-1.756, 4.147, 14.484], [1.733, 2.957, 14.486], [-1.366, 5.968, 16.589], [2.295, 4.883, 16.607], [-4.154, 10.749, 16.547], [-5.111, 6.999, 16.551], [1.332, 1.128, 16.583], [-3.671, 4.637, 16.582], [-0.013, 3.551, 16.615], [-6.462, 9.416, 16.552], [-2.802, 8.331, 16.556], [3.638, 2.459, 16.576], [-2.322, 10.21, 18.696], [-3.243, 6.486, 18.712], [-0.485, 1.676, 18.727], [-6.019, 11.265, 18.706], [0.457, 5.426, 18.731], [-0.938, 7.817, 18.707], [-1.852, 4.092, 18.724], [-8.328, 9.933, 18.701], [-4.63, 8.876, 18.69], [1.821, 3.007, 18.718], [-2.776, 8.356, 20.836], [-3.714, 4.612, 20.852], [3.672, 2.474, 20.842], [-6.48, 9.407, 20.834], [-0.008, 3.558, 20.85], [-5.079, 7.02, 20.837], [-1.409, 5.95, 20.852], [1.364, 1.146, 20.843], [-4.174, 10.737, 20.834], [2.302, 4.883, 20.849]]}, "structure_relaxed_in_r2scan": {"lattice_angstrom": [[4.614, 2.664, 0.0], [-9.227, 10.655, 0.0], [0.441, 2.559, 37.891]], "species": ["Ti", "Ti", "Ti", "Al", "Ti", "Al", "Al", "Al", "Ti", "Al", "Al", "Al", "Al", "Al", "Al", "Al", "Al", "Al", "Al", "Al", "Si", "Si", "Si", "Si", "Si", "Si", "Si", "Si", "Si", "C", "C", "C", "C", "C", "C", "C", "C", "C", "Si", "Si", "Si", "Si", "Si", "Si", "Si", "Si", "Si", "C", "C", "C", "C", "C", "C", "C", "C", "C", "Si", "Si", "Si", "Si", "Si", "Si", "Si", "Si", "Si", "C", "C", "C", "C", "C", "C", "C", "C", "C", "Si", "Si", "Si", "Si", "Si", "Si", "Si", "Si", "Si", "C", "C", "C", "C", "C", "C", "C", "C", "C", "Si", "Si", "Si", "Si", "Si", "Si", "Si", "Si", "Si", "C", "C", "C", "C", "C", "C", "C", "C", "C", "Si", "Si", "Si", "Si", "Si", "Si", "Si", "Si", "Si", "C", "C", "C", "C", "C", "C", "C", "C", "C", "Si", "Si", "Si", "Si", "Si", "Si", "Si", "Si", "Si", "C", "C", "C", "C", "C", "C", "C", "C", "C", "Si", "Si", "Si", "Si", "Si", "Si", "Si", "Si", "Si", "C", "C", "C", "C", "C", "C", "C", "C", "C", "Si", "Si", "Si", "Si", "Si", "Si", "Si", "Si", "Si", "C", "C", "C", "C", "C", "C", "C", "C", "C", "Al", "Al", "Al", "Al", "Al", "Al", "Al", "Al", "Al", "Ti", "Ti", "Ti", "Al", "Al", "Al", "Al", "Al", "Ti", "Ti", "Al", "Al", "Al", "Al", "Al", "Al", "Al", "Al", "Al", "Al", "Ti", "Ti", "Ti", "Ti", "Ti", "Al", "Al", "Al", "Al", "Al", "Al", "Al", "Al", "Al", "Al", "Al", "Al", "Al", "Al", "Al"], "cartesian_positions_angstrom": [[-7.819, 11.121, -14.947], [-5.056, 6.332, -14.948], [-1.396, 5.267, -14.915], [-2.755, 7.662, -14.982], [2.314, 4.168, -14.912], [-5.517, 12.449, -14.976], [-0.004, 2.859, -14.942], [0.925, 6.579, -14.945], [-4.185, 10.029, -14.938], [-6.482, 8.702, -14.97], [-6.036, 10.608, -12.923], [-4.605, 8.129, -12.923], [1.793, 2.422, -12.899], [-3.166, 5.685, -12.901], [0.348, 4.86, -12.868], [-1.779, 3.219, -12.865], [-0.992, 7.283, -12.896], [-0.352, 0.852, -12.895], [-2.351, 9.579, -12.919], [-3.658, 11.846, -12.913], [-1.515, 7.973, -10.402], [-9.232, 10.686, -10.402], [-3.034, 10.68, -10.412], [-3.087, 5.337, -10.39], [1.538, 2.652, -10.389], [-1.535, 2.72, -10.392], [-4.618, 8.006, -10.411], [-6.143, 10.647, -10.411], [0.047, 5.305, -10.393], [3.069, 3.58, -9.78], [-1.519, 6.198, -9.778], [-4.602, 11.558, -9.791], [-3.058, 8.884, -9.792], [-7.68, 11.536, -9.761], [-4.617, 6.231, -9.762], [-3.076, 3.574, -9.734], [0.018, 3.544, -9.734], [-6.14, 8.888, -9.746], [3.079, 3.565, -7.873], [-1.526, 6.212, -7.872], [-3.065, 8.885, -7.878], [-4.604, 11.552, -7.878], [-7.686, 11.54, -7.87], [-4.615, 6.223, -7.87], [-3.072, 3.563, -7.856], [0.01, 3.552, -7.855], [-6.147, 8.883, -7.865], [-6.147, 12.437, -7.262], [-3.069, 7.106, -7.262], [-4.606, 9.774, -7.26], [0.007, 1.776, -7.245], [1.544, 4.447, -7.242], [0.002, 7.112, -7.246], [-1.53, 4.443, -7.241], [-6.148, 7.109, -7.247], [-7.683, 9.769, -7.247], [0.001, 1.774, -5.348], [-7.688, 9.768, -5.35], [-6.15, 12.433, -5.354], [-6.151, 7.105, -5.351], [-4.611, 9.77, -5.355], [-0.002, 7.106, -5.349], [-3.074, 7.106, -5.354], [1.54, 4.443, -5.347], [-1.535, 4.442, -5.346], [1.541, 0.889, -4.726], [-6.15, 8.88, -4.727], [-4.613, 11.544, -4.727], [-4.612, 6.218, -4.726], [-3.075, 8.881, -4.727], [-3.076, 3.555, -4.724], [-1.539, 6.218, -4.724], [3.076, 3.552, -4.724], [0.002, 3.551, -4.724], [1.538, 0.888, -2.832], [-6.152, 8.879, -2.832], [-4.614, 11.543, -2.832], [-4.614, 6.215, -2.832], [-3.076, 8.879, -2.832], [-3.076, 3.552, -2.832], [-1.538, 6.215, -2.832], [3.076, 3.552, -2.832], [0.0, 3.552, -2.832], [-6.152, 10.655, -2.209], [-4.614, 7.991, -2.209], [-3.076, 10.655, -2.209], [-3.076, 5.327, -2.209], [-1.538, 7.991, -2.209], [-1.538, 2.664, -2.209], [0.0, 5.327, -2.209], [0.0, 0.0, -2.209], [1.538, 2.664, -2.209], [-6.152, 10.655, -0.315], [-4.614, 7.991, -0.315], [-3.076, 10.655, -0.315], [-3.076, 5.327, -0.315], [-1.538, 7.991, -0.315], [-1.538, 2.664, -0.315], [0.0, 5.327, -0.315], [0.0, 0.0, -0.315], [1.538, 2.664, -0.315], [1.538, 0.888, 0.315], [-6.152, 8.879, 0.315], [-4.614, 11.543, 0.315], [-4.614, 6.215, 0.315], [-3.076, 8.879, 0.315], [-3.076, 3.552, 0.315], [-1.538, 6.215, 0.315], [3.076, 3.552, 0.315], [0.0, 3.552, 0.315], [1.538, 0.888, 2.203], [-6.152, 8.879, 2.203], [-4.614, 11.543, 2.203], [-4.614, 6.215, 2.203], [-3.076, 8.879, 2.203], [-3.076, 3.552, 2.203], [-1.538, 6.215, 2.203], [3.076, 3.552, 2.203], [0.0, 3.552, 2.203], [0.0, 1.776, 2.826], [-7.69, 9.767, 2.826], [-6.152, 12.431, 2.826], [-6.152, 7.103, 2.826], [-4.614, 9.767, 2.826], [0.0, 7.103, 2.826], [-3.076, 7.103, 2.826], [1.538, 4.44, 2.826], [-1.538, 4.44, 2.826], [-0.0, 1.776, 4.724], [-7.69, 9.766, 4.722], [-6.153, 12.431, 4.725], [-6.151, 7.102, 4.722], [-4.613, 9.765, 4.722], [0.001, 7.101, 4.726], [-3.075, 7.101, 4.722], [1.537, 4.437, 4.728], [-1.539, 4.438, 4.725], [1.536, 0.887, 5.352], [-6.152, 8.878, 5.348], [-4.614, 11.542, 5.349], [-4.613, 6.215, 5.353], [-3.075, 8.876, 5.35], [-3.075, 3.549, 5.359], [-1.538, 6.214, 5.353], [3.078, 3.552, 5.36], [-0.003, 3.549, 5.358], [-6.152, 8.88, 7.236], [-3.072, 8.878, 7.238], [-4.614, 11.537, 7.238], [-4.613, 6.219, 7.243], [1.539, 0.886, 7.242], [-1.537, 6.212, 7.244], [-0.003, 3.55, 7.251], [-3.078, 3.549, 7.254], [3.078, 3.548, 7.254], [-3.073, 10.65, 7.857], [-6.154, 10.654, 7.86], [-4.614, 7.999, 7.86], [-1.532, 7.988, 7.862], [-3.079, 5.331, 7.871], [-9.221, 10.644, 7.868], [-0.003, 5.323, 7.87], [1.537, 2.663, 7.869], [-1.539, 2.66, 7.886], [-3.066, 10.639, 9.753], [-6.157, 10.656, 9.757], [-4.616, 8.01, 9.759], [-1.528, 7.985, 9.763], [-3.082, 5.348, 9.77], [-9.21, 10.635, 9.768], [1.535, 2.66, 9.769], [-0.009, 5.32, 9.769], [-1.532, 2.66, 9.799], [-6.17, 8.887, 10.369], [-3.056, 8.866, 10.372], [-4.611, 11.508, 10.374], [-4.618, 6.247, 10.381], [-1.539, 6.21, 10.387], [1.541, 0.893, 10.382], [1.518, 6.222, 10.368], [3.098, 3.533, 10.379], [0.006, 3.552, 10.402], [3.118, 3.168, 12.303], [-3.077, 3.841, 12.293], [-4.362, 11.202, 12.322], [-4.911, 6.524, 12.326], [-6.276, 9.169, 12.34], [-2.994, 8.572, 12.344], [1.376, 0.976, 12.368], [-1.393, 6.12, 12.374], [0.01, 3.562, 12.389], [-4.633, 8.873, 14.389], [-8.319, 9.978, 14.407], [-0.97, 7.784, 14.425], [-2.331, 10.211, 14.412], [-3.257, 6.455, 14.444], [-6.018, 11.293, 14.435], [-0.568, 1.671, 14.504], [0.535, 5.448, 14.51], [-1.751, 4.153, 14.455], [1.724, 2.959, 14.457], [-1.377, 5.972, 16.587], [2.291, 4.884, 16.599], [-4.153, 10.752, 16.548], [-5.119, 7.0, 16.554], [1.336, 1.134, 16.58], [-3.678, 4.641, 16.582], [-0.017, 3.555, 16.607], [-6.46, 9.418, 16.552], [-2.811, 8.336, 16.558], [3.638, 2.461, 16.572], [-2.327, 10.212, 18.683], [-3.251, 6.486, 18.7], [-0.489, 1.678, 18.702], [-6.018, 11.266, 18.687], [0.454, 5.425, 18.708], [-0.945, 7.818, 18.702], [-1.854, 4.095, 18.72], [-8.326, 9.936, 18.69], [-4.631, 8.878, 18.684], [1.82, 3.01, 18.711], [-2.775, 8.351, 20.822], [-3.722, 4.615, 20.838], [3.665, 2.474, 20.816], [-6.484, 9.408, 20.817], [-0.004, 3.559, 20.837], [-5.08, 7.027, 20.826], [-1.412, 5.944, 20.84], [1.36, 1.146, 20.822], [-4.18, 10.733, 20.812], [2.3, 4.889, 20.829]]}}], "notes_on_the_results": {"notes": ["the search could add or remove atoms at the chemical potentials given, as if from a reservoir, and the interface energy includes what that gained; had the two crystals been their only source, with pure elements left over, the same cells would give 1.85 J/m², or less if those elements reacted in turn"]}, "run_times": ["structure search with the learned potential PET-MAD, 2 runs (136 to 231 atoms): 671 to 809 s each on 16 vCPUs (Intel Xeon).", "r²SCAN relaxation in our DFT code (231 atoms): 293 s on 16 vCPUs (AMD EPYC).", "r²SCAN single point in our DFT code (231 atoms): 899 s on 16 vCPUs (AMD EPYC)."]}